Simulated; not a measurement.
{"series": "Loss of SiMe3 from MMe2(SiMe3) as a radical, in the gas", "what_changes": "the central atom, M", "about": "These values are gathered from the members' own records, and the series may have further members that aren't given here. A pair of members is compared in the methods that have both. The methods disagree on it if two put it in opposite orders, each by more than any stated margin, and it's otherwise too close to tell if one is within that margin. Signs are counted likewise. A percentage is null where the mean size is within the margin. Agreement between methods doesn't show that they're right.", "quantities": [{"quantity": "the reaction's enthalpy at 298 K, in kJ/mol", "methods_and_checks": ["Single points, in Gaussian bases, on PBE0-D3(BJ) structures, with shared vibrational and spin–orbit terms. CCSD(T) is in a triple-zeta basis, with MP2's correction to quadruple zeta. A member may never have been made. The check that follows covers only the members that are marked as within it. On 36 measured main-group bond enthalpies (nearly all to H, halogens or alkyls, and none of them to Ga or In), ωB97M-V is off by a mean of 10 kJ/mol (3.1%), and passes the marks that were set beforehand."], "members": [{"member": "BMe2(SiMe3)", "ωB97M-V": 361.3, "PBE0-D3(BJ)": 337.8, "r²SCAN-D4": 321.8, "ωB97M(2)": 355.9, "CCSD(T)": 353.9}, {"member": "AlMe2(SiMe3)", "ωB97M-V": 293.1, "PBE0-D3(BJ)": 272.6, "r²SCAN-D4": 260.7, "ωB97M(2)": 287.1, "CCSD(T)": 287.7}, {"member": "GaMe2(SiMe3)", "ωB97M-V": 287.1, "PBE0-D3(BJ)": 274.0, "r²SCAN-D4": 263.9, "ωB97M(2)": 288.0, "CCSD(T)": 289.7}, {"member": "InMe2(SiMe3)", "ωB97M-V": 262.0, "PBE0-D3(BJ)": 245.8, "r²SCAN-D4": 232.5, "ωB97M(2)": 259.7, "CCSD(T)": 257.9}, {"member": "PMe2(SiMe3)", "note": "It's within the check.", "ωB97M-V": 305.8, "PBE0-D3(BJ)": 289.1, "r²SCAN-D4": 275.5, "ωB97M(2)": 303.7, "CCSD(T)": 298.6}, {"member": "AsMe2(SiMe3)", "note": "It's within the check.", "ωB97M-V": 277.7, "PBE0-D3(BJ)": 268.8, "r²SCAN-D4": 256.8, "ωB97M(2)": 282.6, "CCSD(T)": 278.6}, {"member": "SbMe2(SiMe3)", "note": "It's within the check.", "ωB97M-V": 253.5, "PBE0-D3(BJ)": 246.1, "r²SCAN-D4": 232.4, "ωB97M(2)": 257.2, "CCSD(T)": 253.2}, {"member": "BiMe2(SiMe3)", "ωB97M-V": 228.7, "PBE0-D3(BJ)": 222.6, "r²SCAN-D4": 208.1, "ωB97M(2)": 231.7, "CCSD(T)": 228.7}], "agreement": {"margin": 4.0, "all methods": {"on_each_member's_sign": {"agree": 8, "disagree": 0}, "on_each_pair's_order": {"agree": 25, "disagree": 0, "too_close_to_tell": 3}}, "PBE0-D3(BJ) against ωB97M-V": {"on_each_member's_sign": {"agree": 8, "disagree": 0}, "on_each_pair's_order": {"agree": 25, "disagree": 0, "too_close_to_tell": 3}, "mean_difference": -14.0, "mean_absolute_difference_as_percent_of_the_mean_size": 5.0, "mean_absolute_difference_in_changes_between_members_as_percent_of_their_mean_size": 16.5}, "r²SCAN-D4 against ωB97M-V": {"on_each_member's_sign": {"agree": 8, "disagree": 0}, "on_each_pair's_order": {"agree": 25, "disagree": 0, "too_close_to_tell": 3}, "mean_difference": -27.2, "mean_absolute_difference_as_percent_of_the_mean_size": 9.6, "mean_absolute_difference_in_changes_between_members_as_percent_of_their_mean_size": 17.3}, "ωB97M(2) against ωB97M-V": {"on_each_member's_sign": {"agree": 8, "disagree": 0}, "on_each_pair's_order": {"agree": 26, "disagree": 0, "too_close_to_tell": 2}, "mean_difference": -0.413, "mean_absolute_difference_as_percent_of_the_mean_size": 1.2, "mean_absolute_difference_in_changes_between_members_as_percent_of_their_mean_size": 10.9}, "CCSD(T) against ωB97M-V": {"on_each_member's_sign": {"agree": 8, "disagree": 0}, "on_each_pair's_order": {"agree": 27, "disagree": 0, "too_close_to_tell": 1}, "mean_difference": -2.61, "mean_absolute_difference_as_percent_of_the_mean_size": 1.2, "mean_absolute_difference_in_changes_between_members_as_percent_of_their_mean_size": 10.1}}}, {"quantity": "the length of the bond that breaks, in Å", "methods_and_checks": ["Relaxed in PBE0-D3(BJ), in the DFT code. On 33 measured gas-phase bond lengths, PBE0-D3(BJ) is off by a mean of 0.009 Å (0.5%), and passes the marks that were set beforehand."], "members": [{"member": "BMe2(SiMe3)", "PBE0-D3(BJ)": 2.033}, {"member": "AlMe2(SiMe3)", "PBE0-D3(BJ)": 2.473}, {"member": "GaMe2(SiMe3)", "PBE0-D3(BJ)": 2.415}, {"member": "InMe2(SiMe3)", "PBE0-D3(BJ)": 2.593}, {"member": "PMe2(SiMe3)", "PBE0-D3(BJ)": 2.259}, {"member": "AsMe2(SiMe3)", "PBE0-D3(BJ)": 2.368}, {"member": "SbMe2(SiMe3)", "PBE0-D3(BJ)": 2.582}, {"member": "BiMe2(SiMe3)", "PBE0-D3(BJ)": 2.665}]}]}